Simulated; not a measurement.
{"formula": "Y2CuAs2", "space_group": "P6_3/mmc", "property": "plasma frequency and Fermi velocity", "method": {"name": "r²SCAN", "program": "The DFT code and BoltzTraP2 26.3.1", "known_error": "In our tests on 28 metals, its plasma frequencies missed the measured ones by 13% in the median and were mostly too high, most of all in the magnets Fe and FeSn, at 1.7 and 2.6 times the measured."}, "notes": ["BoltzTraP2 interpolated the bands from 1288 irreducible k-points. The sums over the Fermi surface are at 300 K, without spin–orbit coupling. The plasma frequency is Drude's, unscreened. All electrons are taken to have one mean free path λ, which isn't calculated. Correlations that make electrons heavier are left out."], "values": {"plasma_frequency_eV": 3.25, "rms_fermi_velocity_1e5_m_per_s": 5.24, "resistivity_times_mean_free_path_1e-16_ohm_m2": 24.9, "lowest_plasma_frequency_eV": 2.49, "highest_plasma_frequency_eV": 3.57, "resistivity_times_mean_free_path_along_best_axis_1e-16_ohm_m2": 20.6, "resistivity_times_mean_free_path_along_worst_axis_1e-16_ohm_m2": 42.4}, "structure": {"cell": {"a": 4.099, "c": 14.43}, "sites": [["Y", "4f", "1/3", "2/3", 0.6106], ["Cu", "2b", 0, 0, 0.25], ["As", "2a", 0, 0, 0], ["As", "2c", "1/3", "2/3", 0.25]], "relaxed_in": "r²SCAN", "starting_structure": "a calculated one from the Alexandria database"}, "ground_state": {"method": "r²SCAN", "program": "dft", "energy_above_hull_meV_per_atom": 106, "magnetic_order": "none"}, "notes_on_the_results": {"notes": ["The plasma frequency is 3.57 eV in the ab plane and 2.49 along c, with a root mean square of 3.25. On their own k-mesh, these sums have 0.31 states per eV and atom at the Fermi level.", "The resistivity times λ is 20.6 × 10⁻¹⁶ Ω m² in the ab plane and 42.4 along c, with a harmonic mean of 24.9."]}, "run_times": {"this_property": ["r²SCAN single point with band energies (10 atoms, 300 k-points, bands at 48 k-points): 10 s on 4 vCPUs (AMD EPYC).", "r²SCAN single point with band energies, 8 runs (10 atoms, 300 k-points): from 9 s (bands at 90 k-points) to 36 s (bands at 208 k-points) on 16 vCPUs, summing to 3.0 min.", "BoltzTraP2, band interpolation and Boltzmann transport, 5 runs (10 atoms, 4 bands): from 3 s (208 irreducible k-points) to 20 s (1,288 irreducible k-points) on 4 vCPUs (AMD EPYC), summing to 36 s.", "Together these used 50 vCPU-minutes."]}}